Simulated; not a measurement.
{"formula": "NaPuSn2Br8", "space_group": "P-1", "property": "relaxed structure and formation energy", "method": {"name": "r²SCAN+rVV10", "program": "dft", "known_error": "On compounds of Pa to Cm in our tests, with or without rVV10, it missed over 50 measured formation enthalpies by 0.07 to 0.08 eV per atom and 147 volumes by 2.2% on average."}, "notes": ["The values with spin–orbit coupling rest on a further run, with no atom moved and the spins started along c. All the others leave it out. With Pa to Cm we haven't tested the coupling's effect on the formation energy against measurement, and it can differ much between functionals and between programs.", "The hull is built from a list of measured and predicted phases of these elements, in the same method. Most of those were relaxed by a learned potential and then loosely by DFT, which in a few left the potential's cell as it was.", "In our tests the cohesive energies of Th to Cm missed by up to 1 eV per atom.", "The density takes Pu's mass number as 244.", "A label such as Br1 counts that element's sites, in the structure's order.", "Our list of phases has no other structure of this formula, so none was compared.", "A partly filled 5f shell has several states in r²SCAN, and a calculation can end in one that is up to 0.1 eV per atom above the lowest, with another gap and another ranking of the magnetic orders.", "The moments on plutonium are the spins alone, without the orbital moment, which opposes the spin and is usually as large or larger. The real moments on plutonium, and their order, may be quite different, or they may vanish. With five 5f electrons plutonium's real moment is about 1 μB at most, and with six it is zero, so a larger spin here doesn't mean a larger real moment.", "Plutonium has no stable isotope, so this crystal is radioactive.", "With spin–orbit coupling a gap in r²SCAN+rVV10 is usually too narrow, so it needn't be nearer the real one than the gap without.", "r²SCAN+rVV10 can choose the wrong magnetic order, or give one to a crystal that really has none."], "caution": "Some of these results are doubtful; see the notes after them.", "values": {"formation_energy_eV_per_atom": -1.314, "energy_above_hull_meV_per_atom": 47, "cohesive_energy_eV_per_atom": 3.28, "band_gap_eV": 1.04, "gap_is_direct": true, "least_direct_gap_eV": 1.04, "density_g_per_cm3": 4.7, "volume_Å3_per_atom": 33.69, "magnetic_order": "ferromagnetic", "kind_of_order_is_decided_in_this_method": false, "net_moment_μB_per_formula_unit": 5.0, "formation_energy_with_spin_orbit_eV_per_atom": -1.296, "band_gap_with_spin_orbit_eV": 0.87, "dimensions_of_bonding": 3, "is_polar": false, "nearest_neighbours_Å": {"Sn–Br": 2.78, "Pu–Br": 2.86, "Na–Br": 2.91}, "neighbours": {"Na": "6 Br (2 at 2.91, 2 at 2.93 and 2 at 3.00 Å) [NaBr₆ octahedron, angles 82 to 98°]", "Pu": "6 Br (2 at 2.86, 2 at 2.88 and 2 at 2.89 Å) [PuBr₆ octahedron, angles 83 to 97°]", "Sn": "6 Br at 2.78 to 3.21 Å [SnBr₆ octahedron, uneven bonds, angles 84 to 100°]", "Br1 and Br2": "1 Pu at 2.88 to 2.89 Å, 1 Na at 2.91 to 2.93 Å and 1 Sn at 2.98 Å", "Br3": "1 Pu at 2.86 Å and 2 Sn at 2.98 and 3.21 Å", "Br4": "2 Sn at 2.78 and 2.94 Å and 1 Na at 3.00 Å"}, "lowest_mixture_of_other_formulas": [{"formula": "SnBr2", "space_group": "Pnma", "share_of_atoms": 0.5, "formation_energy_eV_per_atom": -0.832, "structure_is_from": "the Materials Project"}, {"formula": "PuBr3", "space_group": "C2/m", "share_of_atoms": 0.333, "formation_energy_eV_per_atom": -1.936, "structure_is_from": "the Materials Project"}, {"formula": "NaBr", "space_group": "Fm-3m", "share_of_atoms": 0.167, "formation_energy_eV_per_atom": -1.8, "structure_is_from": "the Materials Project"}], "energy_above_that_mixture_meV_per_atom": 47}, "structure": {"cell": {"a": 6.57, "b": 7.041, "c": 8.74, "alpha": 89.37, "beta": 90.23, "gamma": 89.13}, "sites": [["Na", "1a", 0, 0, 0], ["Pu", "1b", 0, 0, 0.5], ["Sn", "2i", 0.5088, 0.4968, 0.2401], ["Br", "2i", 0.2352, 0.8372, 0.2537], ["Br", "2i", 0.2584, 0.87, 0.7483], ["Br", "2i", 0.234, 0.3383, 0.4791], ["Br", "2i", 0.2549, 0.349, 0.017]], "relaxed_in": "r²SCAN+rVV10", "before_relaxation": {"source": "a calculated one from the Alexandria database", "space_group": "P-1", "cell": {"a": 6.798, "b": 7.173, "c": 8.836, "alpha": 89.55, "beta": 89.62, "gamma": 88.74}, "sites": [["Na", "1a", 0, 0, 0], ["Pu", "1b", 0, 0, 0.5], ["Sn", "2i", 0.5, 0.4992, 0.2423], ["Br", "2i", 0.2342, 0.8424, 0.2562], ["Br", "2i", 0.2365, 0.8456, 0.7436], ["Br", "2i", 0.2421, 0.3264, 0.5042], ["Br", "2i", 0.2692, 0.3455, 0.0007]]}}, "notes_on_the_results": {"notes": ["DFT reaches this structure both by itself and after a learned potential has taken the relaxation's first steps. No distortion of lower symmetry was looked for, except any that an order of spins or orbitals brings, so the crystal may be unstable against one.", "The lowest orders that were compared lie within 1 meV per magnetic atom of each other, so in this method the crystal would order only below about 10 K, if at all, unless other pairs of spins couple more strongly.", "Through its 6 Br, Na shares edges with 2 Pu, and corners with 8 Sn. Through its 6 Br, Pu shares edges with 2 Na, and corners with 8 Sn. Through its 6 Br, Sn shares edges with 2 Sn, and corners with 4 Na and 4 Pu.", "The formation energy is relative to bcc Na, distorted δ-Pu (not its usual form, antiferromagnetic in r²SCAN+rVV10, unlike the real metal), grey Sn and solid Br₂.", "The magnetic order is undecided, since the lowest states are too close to rank with confidence.", "The band gap is direct, at the zone-boundary point k = (0.5, 0.5, 0.5). Both edges of the gap belong to the majority spin. The valence bands are as high at the zone-boundary point k = (0, 0, 0.5), to within 0.01 eV. r²SCAN puts the filled 5f levels of plutonium too high and the empty ones too low, so the real gap may be much wider than r²SCAN's, as it was by 1.5 to 2 eV in our tests of three dioxides. Here k is in the reciprocal axes of the conventional cell."]}, "run_times": {"relaxation_and_ground_state": ["The learned potential PET-OMat, first guess at the structure, which DFT may not use (12 atoms): 10 s on 4 vCPUs (AMD EPYC).", "r²SCAN+rVV10 single point, 11 runs (spin-polarised): from 34 s (24 atoms, 8 k-points, light settings) to 9.8 min (24 atoms, 48 k-points) on 16 vCPUs, summing to 23 min.", "r²SCAN+rVV10 single point, 3 runs (12 atoms, 16 k-points, spin-polarised, light settings): 67 to 73 s each on 4 vCPUs (Intel Xeon), summing to 3.5 min.", "r²SCAN+rVV10 relaxation, 5 runs (spin-polarised): from 2.9 min (12 atoms, 18 k-points, 4 steps) to 30 min (12 atoms, 24 k-points, 30 steps) on 16 vCPUs (Intel Xeon), summing to 76 min.", "r²SCAN+rVV10 single point with band energies, 3 runs (12 atoms, spin-polarised): from 58 s (16 k-points, bands at 17 k-points) to 3.2 min (96 k-points, bands at 69 k-points) on 16 vCPUs (Intel Xeon), summing to 6.3 min.", "r²SCAN+rVV10+SOC single point with band energies, 2 runs (12 atoms, 16 k-points): 2.6 min (bands at 17 k-points) and 18 min (with a search for the band edges over many further k-points) on 16 vCPUs (Intel Xeon).", "Together these used 34 vCPU-hours."]}}